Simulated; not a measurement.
{"formula": "MgZnMn2O6", "space_group": "R3", "property": "relaxed structure and formation energy", "method": {"name": "r²SCAN+U (U = 1.7 eV on Mn)", "program": "dft", "known_error": "On oxides and halides with a U in our tests, it missed measured formation enthalpies by 0.03 eV per atom and volumes by 1% on average. Its competing phases and elements may have used any of our builds. Put on one zero, their energies agreed within 0.13 meV per atom in nine of ten, but about one magnetic run in fifty ended in another state."}, "notes": ["A learned potential took the relaxation's first steps, and DFT finished it. No distortion of lower symmetry was looked for, except any that an order of spins or orbitals brings, so the crystal may be unstable against one.", "The hull is built from a list of measured and predicted phases of these elements, in the same method. Most of those were relaxed by a learned potential and then loosely by DFT, which in a few left the potential's cell as it was.", "The energies of the metals with a U, and of O₂, F₂ and Cl₂, each have a shift that is fitted to measured formation enthalpies.", "A label such as Mn1 counts that element's sites, in the structure's order.", "The formation energy is relative to hcp Mg, hcp Zn, Mn's fitted energy and O₂'s fitted energy.", "Our list of phases has no other structure of this formula, so none was compared.", "In our tests on oxides, the gap in r²SCAN with a U missed measured ones by 0.5 eV on average, and was about as often too wide as too narrow.", "r²SCAN+U can choose the wrong magnetic order, or give one to a crystal that really has none."], "structure": {"cell": {"a": 4.949, "c": 13.756}, "sites": [["Mg", "3a", 0, 0, 0], ["Zn", "3a", 0, 0, 0.2746], ["Mn", "3a", 0, 0, 0.4817], ["Mn", "3a", 0, 0, 0.7991], ["O", "9b", 0.0165, 0.644, 0.0646], ["O", "9b", 0.0438, 0.3503, 0.5526]], "relaxed_in": "r²SCAN+U (U = 1.7 eV on Mn)", "before_relaxation": {"source": "a guess, made by putting other elements into another crystal's structure, and relaxing or resizing it with learned potentials", "space_group": "R3", "cell": {"a": 4.943, "c": 13.741}, "sites": [["Mg", "3a", 0, 0, 0], ["Zn", "3a", 0, 0, 0.2753], ["Mn", "3a", 0, 0, 0.4826], ["Mn", "3a", 0, 0, 0.7996], ["O", "9b", 0.0157, 0.6437, 0.0655], ["O", "9b", 0.0451, 0.3495, 0.5534]]}}, "values": {"formation_energy_eV_per_atom": -2.108, "energy_above_hull_meV_per_atom": 2, "band_gap_eV": 2.32, "gap_is_direct": false, "least_direct_gap_eV": 2.38, "density_g_per_cm3": 5.05, "volume_Å3_per_atom": 9.73, "magnetic_order": "ferromagnetic", "kind_of_order_is_decided_in_this_method": true, "net_moment_μB_per_formula_unit": 6.0, "dimensions_of_bonding": 3, "is_polar": true, "nearest_neighbours_Å": {"Mn–O": 1.89, "Zn–O": 1.98, "Mg–O": 2.01}, "neighbours": {"Mg": "6 O (3 at 2.01 and 3 at 2.17 Å) [MgO₆ octahedron, angles 74 to 102°]", "Zn": "6 O (3 at 1.98 and 3 at 2.27 Å) [ZnO₆ octahedron, uneven bonds, angles 70 to 106°]", "Mn1": "6 O at 1.90 Å [MnO₆ octahedron, angles 82 to 96°]", "Mn2": "6 O (3 at 1.89 and 3 at 1.92 Å) [MnO₆ octahedron, angles 82 to 98°]", "O1": "2 Mn at 1.89 and 1.90 Å, 1 Mg at 2.01 Å and 1 Zn at 2.27 Å", "O2": "2 Mn at 1.90 and 1.92 Å, 1 Zn at 1.98 Å and 1 Mg at 2.17 Å"}, "shortest_distances_of_other_pairs_Å": {"Mg–Mn": 2.76, "Zn–Mn": 2.85, "Mn–Mn": 2.87, "Mg–Zn": 2.97}, "lowest_mixture_of_other_formulas": [{"formula": "Zn2Mn3O8", "space_group": "Pmn2_1", "share_of_atoms": 0.433, "formation_energy_eV_per_atom": -1.84, "structure_is_by_analogy": true}, {"formula": "MgMnO3", "space_group": "R-3", "share_of_atoms": 0.333, "formation_energy_eV_per_atom": -2.39, "structure_is_from": "the Materials Project"}, {"formula": "MgZnMnO4", "space_group": "Imma", "share_of_atoms": 0.233, "formation_energy_eV_per_atom": -2.214, "structure_is_by_analogy": true}], "energy_above_that_mixture_meV_per_atom": 2}, "notes_on_the_results": {"notes": ["Through its 6 O, Mg shares a face with 1 Mn, edges with 3 Zn, and corners with 9 Mn. Through its 6 O, Zn shares a face with 1 Mn, edges with 3 Mg, and corners with 9 Mn. Through its 6 O, Mn1 shares a face with 1 Zn, edges with 3 Mn, and corners with 6 Mg and 3 Zn. Through its 6 O, Mn2 shares a face with 1 Mg, edges with 3 Mn, and corners with 3 Mg and 6 Zn.", "The relaxed crystal is itself among the listed phases, one built by analogy with a form of MgZnTi₂O₆.", "Occupations of the d shells' natural orbitals, out of 1 for each spin, with U = 1.7 eV on Mn: Mn1, majority 0.99 × 3, 0.49 × 2 and minority 0.32 × 2, 0.12 × 2, 0.11; Mn2, majority 0.99 × 3, 0.49 × 2 and minority 0.32 × 2, 0.12 × 3.", "The band gap is indirect, from a point near k = (0.49, −0.13, 0.89) to a point near k = (0.2, 0.4, 1). Both edges of the gap belong to the majority spin. The least direct gap within one spin lies at a point near k = (0.58, −0.29, 0.98). Here k is in the reciprocal axes of the conventional cell."]}, "run_times": {"relaxation_and_ground_state": ["The learned potential PET-OMat, first guess at the structure, which DFT may not use (10 atoms): 10 s on 4 vCPUs (Intel Xeon).", "r²SCAN+U single point, 9 runs: from 9 s (10 atoms, 128 k-points, spin-polarised, light settings) to 39 s (10 atoms, 432 k-points, spin-polarised) on 4 vCPUs (AMD EPYC), summing to 2.1 min.", "r²SCAN+U single point, 8 runs (spin-polarised): from 10 s (20 atoms, 64 k-points, light settings) to 32 s (40 atoms, 128 k-points) on 16 vCPUs (AMD EPYC), summing to 1.9 min.", "r²SCAN+U relaxation (10 atoms, 98 k-points, spin-polarised, 6 steps): 8 s on 16 vCPUs (AMD EPYC).", "r²SCAN+U single point with band energies, 2 runs (10 atoms, 8×8×8 k-mesh, spin-polarised): 13 s (bands at 57 k-points) and 17 s (bands at 142 k-points) on 16 vCPUs (AMD EPYC).", "Together these used 50 vCPU-minutes."]}}